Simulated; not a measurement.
{"formula": "Fe2NiPt4Cu", "space_group": "P4mm", "property": "magnetic moments under pressure", "method": {"name": "r²SCAN, from cells of slightly less and more volume with the shape and atoms relaxed, at 0 K", "program": "dft", "known_error": "In our tests of r²SCAN on three strongly magnetic metals, the net moment's fall with pressure was within 12% of the measured one in two of them, but three times too small in YFe₂, and in 29 crystals whose d ln m/d ln V was 1 or more, another meta-GGA found no magnetic order in half, and typically differed by a factor of two in the rest."}, "notes": ["The values leave out spin–orbit coupling.", "The remaining notes are on the crystal's structure and ground state.", "r²SCAN puts the magnetic metals Cr, Fe and Co too low in energy beside many of their compounds, so one that has been made can seem unstable, most of all where that element is among its competing phases.", "r²SCAN can give a metal moments that are too large, or that the real one lacks, and can choose the wrong order."], "structure": {"cell": {"a": 2.732, "c": 14.584}, "sites": [["Fe", "1a", 0, 0, 0], ["Fe", "1a", 0, 0, 0.2555], ["Ni", "1a", 0, 0, 0.5064], ["Pt", "1b", 0.5, 0.5, 0.1281], ["Pt", "1b", 0.5, 0.5, 0.3826], ["Pt", "1b", 0.5, 0.5, 0.6256], ["Pt", "1b", 0.5, 0.5, 0.8756], ["Cu", "1a", 0, 0, 0.7496]], "relaxed_in": "r²SCAN", "starting_structure": "a calculated one from the Materials Project"}, "values": {"log_moment_slope_with_log_volume": 0.41, "hydrostatic_bulk_modulus_GPa": 220}, "ground_state": {"method": "r²SCAN", "program": "dft", "energy_above_hull_meV_per_atom": 64, "magnetic_order": "ferromagnetic"}, "notes_on_the_results": {"notes": ["With 2% less and more volume (steps of 0.02 in ln V), and the shape and atoms relaxed, in the same magnetic order, the pressure changes by +4.63 and −4.18 GPa, which is a bulk modulus of 220 GPa. Each 1% of volume changes a by 0.31% and c by 0.38%.", "The integral of the spin density's size, which is 1.20 μB per atom, changes by −0.83% when squeezed and by +0.79% when stretched, so d ln m/d ln V is 0.41. The net moment changes by −0.063 and +0.059 μB per formula unit."]}, "run_times": {"this_property": ["r²SCAN relaxation in a fixed cell, 7 runs (8 atoms, 784 k-points, spin-polarised): from 15 s to 67 s (both of those: 3 steps) on 16 vCPUs, summing to 5.3 min."]}}